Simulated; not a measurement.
{"formula": "Ce3AgGeS7", "space_group": "P6_3", "property": "band gap", "method": {"name": "HSE06, without phonons or spin–orbit coupling", "program": "dft", "known_error": "We have no test on such magnets, and in our tests on 44 magnetic insulators of 3d metals HSE06 missed the measured gap by 0.7 eV on average."}, "notes": ["The least direct gap is taken within one spin.", "HSE06's band edges were sought on its k-mesh, at points where the ground state's bands lie at or near their edges, and where its own levels pointed to a narrower gap. So a place that symmetry doesn't fix is usually taken from those bands, and is only rough.", "Coordinates of k are in the reciprocal axes of the conventional cell.", "The remaining notes are on the crystal's structure and ground state.", "r²SCAN leaves the 4f electron of trivalent Ce at the Fermi level, which can make an insulator a metal. A partly filled 4f shell has several states in r²SCAN, and a calculation can end in one that is up to 0.1 eV per atom above the lowest.", "r²SCAN can choose the wrong magnetic order, or give one to a crystal that really has none."], "caution": "The crystal's structure or ground state is in some doubt; see the notes after the results.", "values": {"band_gap_eV": 2.75, "gap_type": "indirect", "valence_top_at": "near k = (0, 0, 0.25)", "conduction_bottom_at": "K", "least_direct_gap_eV": 2.96, "least_direct_gap_at": "K"}, "structure": {"cell": {"a": 10.391, "c": 5.852}, "sites": [["Ag", "2a", 0, 0, 0], ["Ce", "6c", 0.1265, 0.3595, 0.4456], ["Ge", "2b", "1/3", "2/3", 0.8602], ["S", "2b", "1/3", "2/3", 0.2341], ["S", "6c", 0.0935, 0.2665, 0.9643], ["S", "6c", 0.1089, 0.587, 0.7086]], "relaxed_in": "r²SCAN", "starting_structure": "a calculated one from the Materials Project"}, "ground_state": {"method": "r²SCAN", "program": "dft", "energy_above_hull_meV_per_atom": 0, "band_gap_eV": 0.86, "magnetic_order": "ferromagnetic", "kind_of_order_is_decided_in_this_method": false}, "notes_on_the_results": {"notes": ["Both edges belong to the majority spin.", "The remaining notes are on the crystal's structure and ground state.", "The magnetic order is undecided, since the lowest states are too close to rank with confidence."]}, "run_times": {"this_property": ["HSE06 single point with band energies (24 atoms, 16 k-points, bands at 4 k-points, spin-polarised): 35 min on 16 vCPUs (AMD EPYC)."]}}